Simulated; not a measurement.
{"formula": "Mg2Pd3Cu", "space_group": "P-3m1", "property": "surface energy and work function", "of": {"face": "(1 0 -1 0)", "termination": "half a plane of PdCu, with MgPd at 1.26 Å beneath it as cut"}, "method": {"name": "r²SCAN on a slab", "program": "dft", "known_error": "In our r²SCAN tests, work functions were 0.2 eV too low on average and up to 0.7 (37 faces of 16 crystals), and five elements' mean surface energies within 21% of measurement; compounds' are untested."}, "notes": ["The surface stress is rough: in our test on one face of a metal, it went from 0.8 to 1.9 N/m with the mesh and the thickness.", "The cut leaves half of one plane on each side, and a face that ends in a whole plane can have very different values.", "The slab is bare and stoichiometric. A learned potential (PET-OMat) chose its cut and starting positions, from which r²SCAN relaxed it. A reconstruction may have been missed, and no other thickness was tried."], "structure": {"cell": {"a": 4.359, "c": 5.333}, "sites": [["Mg", "2d", "1/3", "2/3", 0.1768], ["Pd", "1a", 0, 0, 0], ["Pd", "2d", "1/3", "2/3", 0.6664], ["Cu", "1b", 0, 0, 0.5]], "relaxed_in": "r²SCAN", "starting_structure": "a calculated one from the Alexandria database", "slab": {"atoms": 48, "thickness_A": 15.1, "surface_cell": {"a": 5.33, "b": 8.72, "gamma": 90.0}}}, "values": {"surface_energy_J_per_m2": 1.51, "work_function_eV": 4.29, "tensile_surface_stress_averaged_over_directions_N_per_m": 1.2, "outer_atoms_move_out_from_slab_middle_A": {"Pd": -0.24, "Cu": -0.16}}, "ground_state": {"method": "r²SCAN", "program": "dft", "energy_above_hull_meV_per_atom": 0, "magnetic_order": "none"}, "notes_on_the_results": {"notes": ["The cut breaks 21.5 Mg–Pd (2.65 to 2.69 Å), 17.2 Pd–Pd (3.08 Å), 12.9 Mg–Cu (3.05 Å), 12.9 Pd–Cu (2.67 Å) and 4.3 Mg–Mg (3.14 Å) bonds per nm², for the two new faces together.", "Another cut of this face gives 1.47 J/m²."]}, "run_times": {"this_property": ["The learned potential PET-OMat, first guess at the structure, which DFT may not use (6 atoms): 7 s on 4 vCPUs (AMD EPYC).", "The learned potential PET-OMat, screening and relaxations of candidate slabs, 4 runs (at most 112 atoms): from 22 s (1 face) to 3.1 min (14 faces) on 16 vCPUs (AMD EPYC), summing to 4.4 min.", "r²SCAN relaxation in a fixed cell, 5 runs (cell with vacuum): from 26 s (18 atoms, 81 k-points, 5 steps) to 86 s (48 atoms, 35 k-points, 4 steps) on 16 vCPUs (Intel Xeon), summing to 4.1 min.", "r²SCAN single point, 7 runs: from 21 s (18 atoms, 169 k-points, cell with vacuum) to 3.1 min (48 atoms, 77 k-points, cell with vacuum) on 16 vCPUs (Intel Xeon), summing to 11 min.", "r²SCAN single point, 3 runs (6 atoms): from 33 s (13×13×13 k-mesh) to 3.0 min (2,640 k-points) on 4 vCPUs (Intel Xeon), summing to 6.3 min.", "Together these used 5.5 vCPU-hours.", "These runs were for 5 cuts of its faces together."]}}